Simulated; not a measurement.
{"formula": "Cu2AlBS4", "space_group": "I-4", "property": "quasiparticle band gap", "method": {"name": "G₀W₀ from r²SCAN with the DFT code's correction for the incomplete basis, without phonons or spin–orbit coupling, but for the values that name the coupling", "program": "The DFT code, with the basis correction from", "known_error": "In our tests on 40 compounds of Cu, G₀W₀ from r²SCAN with the basis correction and the self-energy's diagonal alone missed 26 measured band gaps by 0.3 eV on average (by 14% in the median) and by 0.8 at worst, and was too wide in 6 and too narrow in 20. It lay from 0.19 eV below to 0.78 eV above the 14 measured optical gaps, which excitons can lower, and differed from them by 7% in the median. Spin–orbit coupling was included in those tests."}, "notes": ["For the gap with spin–orbit coupling, each band edge is moved as the coupling moves it in r²SCAN.", "Excitons absorb light below this gap: by some tens of meV in a covalent semiconductor, by up to several tenths of an eV in an oxide, and by 1 to 4 eV where molecular ions or separate groups, such as NO₂⁻ or VO₄³⁻, hold them."], "structure": {"cell": {"a": 5.122, "c": 9.85}, "sites": [["Cu", "2a", 0, 0, 0], ["Cu", "2c", 0, 0.5, 0.25], ["Al", "2b", 0, 0, 0.5], ["B", "2d", 0, 0.5, 0.75], ["S", "8g", 0.2192, 0.2794, 0.6362]], "relaxed_in": "r²SCAN", "starting_structure": "a calculated one, made by putting other elements into a structure from the Materials Project or the Crystallography Open Database and relaxing it with the learned potential PET-OMat"}, "values": {"band_gap_eV": 3.2, "gap_type": "direct", "valence_top_at": "Γ", "conduction_bottom_at": "Γ", "least_direct_gap_eV": 3.2, "numerical_error_eV": 0.25, "quasiparticle_weight_at_valence_top": 0.73, "quasiparticle_weight_at_conduction_bottom": 0.8, "gap_between_the_same_states_in_r²SCAN_eV": 2.15, "gap_between_the_same_states_with_bare_exchange_eV": 10.9, "band_gap_with_spin_orbit_eV": 3.19, "least_direct_gap_with_spin_orbit_eV": 3.19}, "ground_state": {"method": "r²SCAN", "program": "dft", "energy_above_hull_meV_per_atom": 12, "band_gap_eV": 2.15, "magnetic_order": "none"}, "notes_on_the_results": {"notes": ["On 32 k-points, with the screening and the empty bands cut off at 100 eV, G₀W₀'s gap is an unconverged 2.63 eV between the final edge states. Extrapolating the mesh, from 16 and 32 points, changes that by +0.05 eV. The DFT code's own correction for the incomplete basis, taken from two further runs on that finer mesh, one without it and one with it and with the program's own choice of bands and screening cutoff, changes it by +0.51 eV. The numerical error is about ±0.25 eV, mostly from the basis. The basis's share of that error isn't measured for this crystal, but is taken as 40% of the correction, and at least 0.25 eV.", "The compact d levels of Cu converge very slowly with the basis in GW, so where they form a band edge, the gap rests on the DFT code's correction for that basis, and may be off by a few tenths of an eV.", "Spin–orbit coupling changes r²SCAN's gap by under 0.02 eV.", "As is usual, this G₀W₀ takes only the self-energy's diagonal, and linearises the quasiparticle equation. The weights Z are from the runs without the basis correction.", "The DFT code gives the quasiparticle levels and their correction for the basis, and our own scripts extrapolate them in k-points and interpolate them onto a denser mesh of k-points."]}, "run_times": {"this_property": ["G₀W₀@r²SCAN quasiparticle energies with their ground state, 2 runs (8 atoms, 327 bands, 100 eV screening cutoff): 12 s (16 k-points) and 22 s (32 k-points) on 4 vCPUs (AMD EPYC).", "r²SCAN single point with band energies (8 atoms, 75 k-points, bands at 5 k-points): 5 s on 4 vCPUs (AMD EPYC).", "G₀W₀@r²SCAN quasiparticle energies without the basis correction, with their ground state (8 atoms, 32 k-points, 327 bands, 100 eV screening cutoff): 23 s on 4 vCPUs (Intel Xeon).", "G₀W₀@r²SCAN quasiparticle energies with the basis correction, with their ground state (8 atoms, 32 k-points, 219 bands, 101 eV screening cutoff): 20 s on 4 vCPUs (Intel Xeon).", "r²SCAN+SOC single point with band energies (8 atoms, 75 k-points, with a search for the band edges over many further k-points): 11 s on 16 vCPUs (AMD EPYC).", "Together these used 8.4 vCPU-minutes."]}}